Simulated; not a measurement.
{"formula": "Rb5HfS4", "space_group": "Pmmn", "property": "orbital make-up of the electronic states", "method": {"name": "r²SCAN+rVV10, with Löwdin's projections of the states", "program": "our DFT code", "known_error": "In our tests on 61 crystals, our DFT code and VASP agreed within 0.05 eV on a centre and 1 point on a share nine times in ten, but another choice of orbitals often changes a share by 10 to 60% of itself, and typically moves a centre by 0.1 eV, or by 0.3 for an early metal's d and 0.7 for a metal's p."}, "notes": ["Our DFT code projects the states on free atoms' orbitals, made orthogonal by Löwdin's method, and our own script averages over energy, so counts and shares are approximate.", "A shell's centre is the mean energy of the middle 80% of its filled states, over all its element's atoms, and its marks are the means around their 10% and 90% points. Its count includes its share of the bonds, so a formally empty shell has one too.", "Energies are from the valence-band top, and states are counted down to −17 eV. A shell may have gaps between its marks, so its centre is a mean and needn't be a level. Weight in a distant band can pull a mark far out, and the centre too.", "The shares of the highest filled and the lowest empty state are means over any states that are degenerate with them. Those within 0.3 eV can differ, since a flatter band nearby can outweigh that state.", "These states are calculated without spin–orbit coupling, which would split Hf 5d and Rb 4p.", "The remaining notes are on the crystal's structure and ground state.", "r²SCAN+rVV10 can choose the wrong magnetic order, or give one to a crystal that really has none."], "caution": "Some of these results are doubtful; see the notes after them.", "values": {"filled_shells": {"Rb 4p": {"electrons_per_atom": 6.0, "centre_eV": -13.24, "lower_mark_eV": -13.7, "upper_mark_eV": -12.9}, "Hf 5d": {"electrons_per_atom": 2.7, "centre_eV": null, "lower_mark_eV": null, "upper_mark_eV": -4.0}, "S 3p": {"electrons_per_atom": 5.1, "centre_eV": -3.88, "lower_mark_eV": -4.7, "upper_mark_eV": -3.1}}, "shares_within_0.3_eV_of_the_valence_band_top_percent": {"S 3p": 4, "Hf 5d": 4, "the rest": 92}, "shares_within_0.3_eV_of_the_conduction_band_bottom_percent": {"Hf 5d": 10, "S 3p": 3, "the rest": 87}, "shares_of_the_highest_filled_state_percent": {"S 3p": 5, "Hf 5d": 4, "the rest": 90}, "shares_of_the_lowest_empty_state_percent": {"Hf 5d": 6, "S 3p": 2, "the rest": 92}}, "structure": {"origin_choice": 2, "cell": {"a": 9.833, "b": 10.402, "c": 7.559}, "sites": [["Rb", "2a", 0.25, 0.25, 0.1698], ["Rb", "8g", 0.0084, 0.0661, 0.7303], ["Hf", "2b", 0.25, 0.75, 0.8181], ["S", "4e", 0.25, 0.558, 0.9938], ["S", "4f", 0.5506, 0.25, 0.3639]], "relaxed_in": "r²SCAN+rVV10", "starting_structure": "a calculated one from the Alexandria database"}, "ground_state": {"method": "r²SCAN+rVV10", "program": "our DFT code", "energy_above_hull_meV_per_atom": 74, "magnetic_order": "antiferromagnetic"}, "notes_on_the_results": {"notes": ["Part of Hf 5d lies far down, among the s bands, which pull its lower mark down to −11.8 eV, and can pull its centre too, which comes out at −4.77 eV, so neither is given as a value.", "The highest energy at which Rb 4p holds most of the states is −12.72 eV, and the next band begins 7.50 eV above that.", "The rest of the states lies in shells that aren't named, such as most elements' outer s, or in no orbital, as between the atoms. At the valence-band top and conduction-band bottom it is so large that the named shells are a poor description. Most metals' empty p shells aren't projected on, so their neighbours' counts and shares take in part of that weight.", "The remaining notes are on the crystal's structure and ground state.", "Each spin is spread over several atoms or lies between them. The spin density's absolute value adds up to 0.80 μB per formula unit, and the moments within atomic spheres, without their signs, to 0.09. The state that counts as parallel spins has a net moment of 0.87 μB per formula unit."]}, "run_times": {"this_property": ["Our DFT code, r²SCAN+rVV10 single point with density of states (40 atoms, 3×3×3 k-mesh, 144-point k-mesh for the density of states, spin-polarised): 21 min on 16 vCPUs (Intel Xeon)."]}}